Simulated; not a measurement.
{"formula": "Ti3Cu4Si2", "space_group": "P-62m", "property": "optical response and colour of a metal", "method": {"name": "r²SCAN", "program": "dft", "known_error": "In our tests on 21 metals, its reflectance near 633 nm missed the measured one by 4 percentage points in the median, but by 19 to 28 in copper, TiN and AuAl₂, and in an earlier test by 38 in VN."}, "notes": ["The spectrum is that of independent particles, without local fields or spin–orbit coupling. The free electrons' damping isn't calculated, but taken as 0.1 eV. The transitions between bands are smeared by 0.1 eV, and their lifetimes, which would smooth peaks and dips, are left out.", "A reflectance is a flat surface's at normal incidence, and the colour is that of its mirror reflection in daylight. They and ε are means over polarisations. The film is free-standing and has that mean ε, and the sunlight is AM1.5G. The sphere is far smaller than the wavelength, and a value for a range is a mean over photon energy.", "r²SCAN puts the filled d bands of Cu too high, so any transitions from them begin too low, in a true metal by some tenths of an eV.", "The lowest plasmon is taken as the first energy at which ε₁ rises through zero with an ε₂ under 2, or under 5 if that zero is sharp. The strongest peak of energy loss can lie far higher. Over 8 eV ε₁ often grazes zero, so the plasmon can be many eV wide, and another zero could have counted. Its energy hasn't been tested against measurement."], "structure": {"cell": {"a": 6.063, "c": 3.816}, "sites": [["Ti", "3f", 0.417, 0, 0], ["Cu", "1a", 0, 0, 0], ["Cu", "3g", 0.7523, 0, 0.5], ["Si", "2d", "1/3", "2/3", 0.5]], "relaxed_in": "r²SCAN", "starting_structure": "a calculated one from the Alexandria database"}, "values": {"unscreened_plasma_energy_of_free_electrons_eV": 1.99, "least_unscreened_plasma_energy_over_polarisations_eV": 1.91, "polarisation_of_plasmon_and_onset": "along c", "lowest_plasmon_eV": 16.69, "interband_onset_eV": null, "reflectance_percent": {"450 nm": 47, "550 nm": 57, "633 nm": 58, "650 nm": 58}, "permittivity_at_633_nm": {"ε1": -0.55, "ε2": 27}, "interband_ε2": {"0.5 eV": 45, "0.75 eV": 37, "1 eV": 33, "1.25 eV": 32, "1.5 eV": 30, "2 eV": 27, "3 eV": 13, "5 eV": 10}, "plasmonic_quality_−ε1/ε2_at_633_nm": 0.02, "colour_CIELAB": {"L*": 80, "a*": -1, "b*": 9, "C*": 9}, "sunlight_absorbed_by_an_opaque_piece_percent": 44, "daylight_through_a_10_nm_film_percent": 21, "width_of_hyperbolic_range_eV": 0.0, "absorption_of_a_small_sphere_in_water_um2_per_um3": {"400 to 700 nm": 15, "700 to 1350 nm": 4.0}, "mean_interband_ε2_from_800_to_2500_nm": 34}, "ground_state": {"method": "r²SCAN", "program": "dft", "energy_above_hull_meV_per_atom": 9, "magnetic_order": "none"}, "notes_on_the_results": {"notes": ["The free electrons' plasma energy is 1.99 eV (1.9 across c and 2.1 along c). The plasmon is given for light polarised along c, where the crystal conducts best. That polarisation's ε₁ first rises through zero at 0.27 eV, but with an ε₂ of 115 that is too damped to count as a plasmon. The lowest zero that is sharp, or has little loss, is the plasmon at 16.69 eV.", "For light polarised along c, the ε₂ of the transitions between bands is already over 1 at 0.3 eV, the lowest energy that is looked at, so no onset is given. A clear window, in which it stays under 1 just above the plasmon, is looked for only where the plasmon lies under 5 eV.", "At 633 nm, by axis, ε is −2.2 + 32i across c and 2.7 + 19i along c. Depending on the polarisation, it reflects 62% across c and 51% along c, a contrast of 11 points.", "The absorption of a small sphere of it in water has no strong, clear peak between 0.5 and 5 eV, but rises to 48 μm² per μm³ by 5 eV. The sphere's plasmon needs ε₁ near −3.5 and a small ε₂.", "From 1.83 eV to 3.39 eV, ε₁ is negative for one polarisation and positive for another, and that is the widest of several such stretches. But to count as hyperbolic it has to be larger in size than ε₂ in both, and no such range is 0.05 eV wide. Within that stretch it comes nearest at 2.56 eV, where ε is −6.3 + 15i across c and 4.2 + 9.6i along c."]}, "run_times": {"this_property": ["r²SCAN single point with independent-particle optics (9 atoms, 588 k-points, 115 bands, k·p interpolation between the k-points): 78 s on 4 vCPUs (AMD EPYC)."]}}